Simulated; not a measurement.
{"formula": "SrCaSn", "space_group": "Pnma", "property": "point defect", "of": {"defect": "B on Sn's site"}, "method": {"name": "r²SCAN supercell at one k-point, searched from several starting structures in PBEsol, corrected for its size, and set against HSE06's band edges", "program": "VASP 6.6.1, with our DFT code for the band edges and the permittivity, and pydefect 0.10.1 for the correction", "known_error": "Twenty-four acceptors' levels were 0.26 eV from measured ones on average, and mostly too deep; formation energies were 0.5 eV off for Schottky and Frenkel pairs, nearly all in halides, and a like calculation of neutral oxygen vacancies was 0.8 eV off."}, "notes": ["Charges from +1 to −1 were calculated, in a supercell of 48 atoms whose images lie 12.8 Å apart. There, at one mean-value k-point, away from Γ, VASP relaxed eight defect structures with PBEsol, and then, with r²SCAN, the best at each charge that the defect held. A relaxation stops, often at its first step in the second functional, once it is predicted to gain under 4 meV more in the first or 8 meV in the second, and that gain is counted. One that runs out of steps may have up to 50 meV left. The size correction (after Kumagai and Oba) uses a static permittivity of 22 to 23 by axis.", "Only the nearest neighbours are listed, so longer bonds may be left out."], "structure": {"cell": {"a": 8.455, "b": 5.17, "c": 9.609}, "sites": [["Sr", "4c", 0.0211, 0.25, 0.1821], ["Ca", "4c", 0.1488, 0.25, 0.5714], ["Sn", "4c", 0.2652, 0.25, 0.8916]], "relaxed_in": "r²SCAN", "starting_structure": "a measured one from the Crystallography Open Database"}, "values": {"host_band_gap_eV": 0.67, "stable_charges": [0, -1], "transition_levels": [{"charges": "0/-1", "above_valence_band_eV": 0.45, "below_conduction_band_eV": 0.23}], "formation_energy_with_fermi_level_at_valence_band_top_eV": {"0": 2.28, "-1": 2.72}, "formation_energy_with_fermi_level_in_mid_gap_eV": 2.28, "growth_for_these_energies": {"favours_the_defect": "most", "chemical_potentials_from_elements_at_0_K_eV": {"B": -0.61, "Sn": -2.42}, "in_equilibrium_with": ["elemental Ca", "elemental Sr", "solid SrB₆ from the Materials Project"]}, "unpaired_electrons": {"0": 1, "-1": 0}, "capture_of_a_carrier": {"charge_before": -1, "captures": "hole", "zero_phonon_line_eV": 0.45, "relaxation_energy_eV": 0.16, "mean_phonon_energy_meV": 18, "huang_rhys_factor": 9.0, "classical_barrier_to_nonradiative_capture_eV": 0.13, "emission_peak_if_radiative_eV": 0.29, "emission_width_at_300_K_eV": 0.22}}, "ground_state": {"method": "r²SCAN", "program": "our DFT code", "energy_above_hull_meV_per_atom": 0, "magnetic_order": "none"}, "notes_on_the_results": {"notes": ["Aligned by the mean electrostatic potential, HSE06's valence-band top lies 0.08 eV below r²SCAN's, and its conduction-band bottom 0.01 eV below r²SCAN's, whose gap is 0.59 eV with the supercell's settings. These values leave out spin–orbit coupling, which narrows the ground state's gap by 0.04 eV. Unless it is said below, a deep level stays put while those edges move, so its depth changes by that edge's shift.", "At a charge of −1, it has 4 Ca at 2.77 to 2.93 Å and 3 Sr at 3.08 to 3.68 Å, where Sn had 4 Ca at 3.19 to 3.26 Å and 5 Sr at 3.47 to 3.74 Å (of which 2 Sr are now 3.95 to 4.03 Å away). At a charge of 0, with one unpaired electron and 54% of the atoms' spin on one B, it has 4 Ca at 2.83 to 3.08 Å and 3 Sr at 3.13 to 3.79 Å, where Sn had 4 Ca at 3.19 to 3.26 Å and 5 Sr at 3.47 to 3.74 Å (of which 2 Sr are now 3.99 to 4.04 Å away).", "At a charge of −1 the defect can capture a hole from the valence-band top, which frees 0.45 eV. The atoms then move, by 2.5 amu^½ Å in mass-weighted distance, and give 0.16 eV to phonons, so the emission peaks at 0.29 eV. Of that relaxation, 0.06 eV is the correction for the cell's size, mostly for the ions' polarisation beyond it. The motion and its forces are only those within the cell. By the forces that set off that motion, the phonons' mean energy is 18 meV, and so the Huang–Rhys factor is 9.0. That makes the band 0.12 eV wide at half its height in the cold, and 0.22 eV at 300 K. The two states' parabolas cross 0.13 eV up, which is the classical barrier to capture without light. Any error in HSE06's gap passes into these energies. Stiff modes rule the phonons' mean energy, so the Huang–Rhys factor is a lower bound. In our tests in GaN, this method's emission peaks were 0.15 to 0.9 eV too low.", "The remaining notes are on the crystal's structure and ground state.", "At its size, the gap in r²SCAN is typically 20 to 40% too narrow, by our tests, and can be under half the real one."]}, "run_times": {"this_property": ["Our DFT code, r²SCAN single point, 2 runs (12 atoms): 11 s (24 k-points) and 19 s (90 k-points) on 4 vCPUs (AMD EPYC).", "Our DFT code, HSE06 single point with band energies (12 atoms, 54 k-points, bands at 4 k-points): 2.5 min on 32 vCPUs (AMD EPYC).", "Our DFT code, r²SCAN single point with band energies (12 atoms, 54 k-points, bands at 4 k-points): 13 s on 4 vCPUs (AMD EPYC).", "Our DFT code, r²SCAN DFPT Γ-point phonons, permittivity and Born charges with their ground state (12 atoms, 90 k-points, further k-points of its own for the field's response): 2.3 min on 16 vCPUs (AMD EPYC).", "pydefect, finite-size charge corrections, 8 runs: 2 to 3 s each on 4 vCPUs (AMD EPYC), summing to 18 s.", "Its runs, timed or not, include those on the perfect crystal, and any on an element, but not those behind its hull of competing phases."]}}